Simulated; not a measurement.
{"formula": "Ba3LaAg4", "space_group": "Pm", "property": "electric field gradients and quadrupole couplings", "method": {"name": "r²SCAN", "program": "dft", "known_error": "In our tests on 74 crystals, 83 quadrupole couplings of various elements lay typically 10% from the measured ones, and within 25% four times in five, though small ones can be far off."}, "notes": ["The gradients are for atoms at rest. Vzz is the tensor's principal value of largest size. A coupling is the size of eQVzz/h, for the isotope's tabulated quadrupole moment Q (Stone, IAEA, INDC(NDS)-0833, 2021). A site's number counts its element's sites in the structure's order."], "caution": "Some of these results are doubtful; see the notes after them.", "structure": {"cell": {"a": 6.455, "b": 5.014, "c": 8.391, "beta": 93.07}, "sites": [["Ba", "1a", 0, 0, 0], ["Ba", "1a", 0.2241, 0, 0.493], ["Ba", "1b", 0.4981, 0.5, 0.8668], ["La", "1b", 0.7225, 0.5, 0.3607], ["Ag", "1a", 0.5097, 0, 0.1674], ["Ag", "1a", 0.7383, 0, 0.6208], ["Ag", "1b", 0.2436, 0.5, 0.2218], ["Ag", "1b", 0.9647, 0.5, 0.7013]], "relaxed_in": "r²SCAN", "starting_structure": "a calculated one from the Open Quantum Materials Database"}, "values": {"sites": {"Ba1": {"Vzz_1e21_V_per_m2": 5.1, "asymmetry": 0.22, "isotope": "137Ba", "quadrupole_coupling_size_MHz": 29.1, "highest_NQR_line_MHz": 14.7}, "Ba2": {"Vzz_1e21_V_per_m2": 8.05, "asymmetry": 0.4, "isotope": "137Ba", "quadrupole_coupling_size_MHz": 46.0, "highest_NQR_line_MHz": 23.6}, "Ba3": {"Vzz_1e21_V_per_m2": -8.34, "asymmetry": 0.52, "isotope": "137Ba", "quadrupole_coupling_size_MHz": 47.6, "highest_NQR_line_MHz": 24.8}, "La": {"Vzz_1e21_V_per_m2": 7.87, "asymmetry": 0.24, "Vzz_axis": "at 85° to its shortest bond (to Ag)", "isotope": "139La", "quadrupole_coupling_size_MHz": 39.2, "highest_NQR_line_MHz": 8.35}, "Ag1": {"Vzz_1e21_V_per_m2": -5.77, "asymmetry": 0.87}, "Ag2": {"Vzz_1e21_V_per_m2": -7.94, "asymmetry": 0.37}, "Ag3": {"Vzz_1e21_V_per_m2": 6.88, "asymmetry": 0.23}, "Ag4": {"Vzz_1e21_V_per_m2": 7.61, "asymmetry": 0.8}}}, "ground_state": {"method": "r²SCAN", "program": "dft", "energy_above_hull_meV_per_atom": 37, "magnetic_order": "none"}, "notes_on_the_results": {"notes": ["At Ba1, Ba2, Ba3, Ag1, Ag2, Ag3 and Ag4, a coarser mesh of k-points may change the gradient by up to a quarter, or by 0.04 × 10²¹ V/m² where it is small.", "Where the asymmetry is near 1, Vzz's sign and axis say little."]}, "run_times": {"this_property": ["r²SCAN single point with electric field gradients, 2 runs (8 atoms): 36 s (1,386 k-points) and 38 s (672 k-points) on 16 vCPUs (AMD EPYC)."]}}